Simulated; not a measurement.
{"formula": "LaFeRuP2", "space_group": "I-4m2", "property": "magnetic ordering temperature, exchange couplings and magnons", "method": {"name": "r²SCAN linear response, with a classical Monte Carlo", "program": "The DFT code and UppASD 6.0.2"}, "notes": ["The spins are turned slightly, with all the electrons free to relax, and the energy is mapped on E = −Σ J e·e over pairs of unit vectors, so a positive J favours parallel spins.", "The model leaves out anisotropy, which can hold a collinear order against a small gain.", "The Curie–Weiss temperature is much rougher than an ordering temperature, and can have the wrong sign where couplings compete.", "A coupling's neighbours are the number of such pairs that an atom of its first site has, on average.", "The remaining notes are on the crystal's structure and ground state.", "r²SCAN puts the magnetic metals Cr, Fe and Co too low in energy beside many of their compounds, so one that has been made can seem unstable, most of all where that element is among its competing phases.", "r²SCAN can give a metal moments that are too large, or that the real one lacks, and can choose the wrong order."], "caution": "Some of these results are doubtful; see the notes after them.", "values": {"neel_temperature_K": null, "mean_field_temperature_K": null, "curie_weiss_temperature_K": -167, "model_keeps_the_order": false, "magnon_bandwidth_meV": null, "mean_spins_with_what_they_induce_μB": {"Fe": 0.9}, "chief_couplings": [{"pair": "Fe–Fe", "distance_Å": 3.91, "neighbours": 4, "spins": "half opposed", "J_meV": -9.1}, {"pair": "Fe–Fe", "distance_Å": 5.53, "neighbours": 4, "spins": "opposed", "J_meV": -6.2}, {"pair": "Fe–Fe", "distance_Å": 6.2, "neighbours": 8, "spins": "half opposed", "J_meV": 1.6}, {"pair": "Fe–Fe", "distance_Å": 7.82, "neighbours": 4, "spins": "parallel", "J_meV": -0.8}, {"pair": "Fe–Fe", "distance_Å": 8.75, "neighbours": 8, "spins": "half opposed", "J_meV": 0.9}]}, "structure": {"cell": {"a": 3.911, "c": 11.102}, "sites": [["La", "2a", 0, 0, 0], ["Fe", "2c", 0, 0.5, 0.25], ["Ru", "2d", 0, 0.5, 0.75], ["P", "4e", 0, 0, 0.3528]], "relaxed_in": "r²SCAN", "starting_structure": "a calculated one from the Alexandria database"}, "ground_state": {"method": "r²SCAN", "program": "dft", "energy_above_hull_meV_per_atom": 59, "magnetic_order": "antiferromagnetic"}, "notes_on_the_results": {"notes": ["The state that began with all its spins parallel has lost its moments, and lies 4.4 meV per spin above this order in r²SCAN, which is far less than parallel spins do in the model. So its spins don't follow the model, and none of these values can be relied on.", "In this calculation it is a metal.", "All of one atom's couplings add up to: Fe +18.6 meV. In such a sum each counts as positive where it favours this order. The model fades them out between 12 and 24 Å, and each sum is of the faded ones, though the chief couplings are given whole. In the model, parallel spins lie 31 meV per spin above this order, with the structure held.", "Cooled in UppASD, the model ends in a spiral or canted state, 3.5 meV per spin below this order. That gain is 27.1% of the cooled state's energy. In that state the Fe–Fe pairs at 6.20 Å that are opposed in this order have a mean cosine of 0.00, and the Fe–Fe pairs at 6.20 Å that are parallel in this order have a mean cosine of 0.00.", "In a classical Monte Carlo (UppASD) the cooled state orders at 41 K, against 99 K in mean field. Since that state isn't the collinear order that was calculated, neither of its temperatures is given as a value. Couplings from small turns may not hold so far from the calculated order, so they suggest only that turning some spins would lower it. Moments this small change their size as they turn, which the model leaves out, so the temperatures may be wrong by a factor of two or more.", "The response is on a k-mesh of 600 points, with a smearing of 0.1 eV.", "A metal's distant couplings converge slowly. In our test on 142 metals of up to 16 atoms, by the force theorem, a k-mesh 1.5 times as fine, with the couplings faded out by 36 Å, changed the mean-field temperature by a median 1%. It changed those stiffnesses and magnon speeds that we would give as values by a median 3%, and one in ten by over 14%, and it reversed the order's stability against small turns in 9 of the metals."]}, "run_times": {"this_property": ["r²SCAN single point (10 atoms, 108 k-points, spin-polarised, light settings): 26 s on 4 vCPUs (AMD EPYC).", "r²SCAN single point with exchange couplings (10 atoms, 600 k-points, spin-polarised): 18 min on 16 vCPUs (Intel Xeon).", "UppASD, classical Heisenberg Monte Carlo temperature scan with the model's ground state (2 spins and 700 couplings per cell, supercells of some thousands of spins): 14 min on 2 vCPUs (AMD EPYC).", "Together these used 5.2 vCPU-hours."]}}